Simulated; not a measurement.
{"material": "VSn₂ on SiGe(110)", "family": "metallic compounds on silicon and germanium", "design": {"semiconductor": "SiGe", "face": "(110)", "contact": "VSn2"}, "name": "VSn₂ on SiGe(110)", "semiconductor": "SiGe", "semiconductor_face": "(110)", "contact": "VSn2", "contact_structure": "relaxed from COD 1528218", "contact_space_group": "Fddd", "spin": "none, so any magnetic order is left out", "terminating_element": null, "segregated_element": null, "method": "Periodic cells of alternating semiconductor and contact, each with two interfaces and its own orientation of the contact, which takes the strain. The learned potential PET-MAD chose each cell's endings and arrangement. Our DFT code then relaxed all but the semiconductor's middle in r²SCAN (PAW, 480 eV). A barrier joins r²SCAN's Fermi level to the bulk's HSE06 band edges through the electrostatic potential in that middle, with spin–orbit coupling in the valence edge. It and the interface energy are means of the cell's two interfaces. The interface energy is against the bulk semiconductor and the strained contact, whose strain energy is the learned potential's, at the chemical potentials given, which are in the middle of any range that is left free, and against the pure element for any added atoms. That with no reservoir has each cell at the potentials that favour it least, of those that the two crystals allow. A relaxation has settled once its forces are under 0.12 eV/Å and the next step promises under 0.03 eV, or once they are under 0.35 eV/Å and two steps have gained under 0.03 eV.", "check_against_measurements": {"summary": "This method failed its comparison with measurements on such contacts. Against published barriers of 12 compound contacts on Si and Ge, half of them sputtered nitrides and most with one reading, it was 0.30 eV off (root mean square). The difference between two contacts was 0.36 eV off, which is worse than the 0.26 eV of predicting none, and had the right sign in only 7 of 18 pairs that differ by 0.2 eV or more. Three of the nitrides, including the worst miss, had an amorphous layer at the interface, which the calculation lacks, but it fails without them too. SiGe and interface energies are unchecked. So these values are this method's, and aren't known to be a real contact's.", "properties": {}}, "notes": ["every interface is clean and at 0 K; the search lets the outer 3 to 4 Å of each crystal mix, which for a reactive metal can take up most or all of the contact, as that may be only 11 Å thick", "the search is short and can miss the lowest arrangement, and the barriers have no image lowering or band bending", "the k-mesh is shifted to leave out the zone's centre, so states at a band's very edge aren't sampled; a negative barrier means that the Fermi level lies in the band, and its size is rough", "VASP supplied the band edges' small steps from the k-mesh to the true extrema, and the spin–orbit shift", "SiGe is an ordered crystal, which stands for the alloy with equal parts"], "electron_barrier_eV": 0.82, "hole_barrier_eV": 0.21, "hse06_band_gap_eV": 1.03, "interface_energy_J_per_m2": 0.92, "interface_energy_with_no_reservoir_J_per_m2": 0.96, "values_are": "means over the cells", "cells_without_a_result": 0, "barrier_standard_error_eV": 0.08, "barrier_standard_error_is": "from the 0.14 eV by which such a contact's cells usually scatter", "chemical_potentials_against_the_elements_eV": {"Si": 0.01, "Ge": 0.01, "V": -0.16, "Sn": -0.07}, "cells": [{"contact_face": "(001)", "contact_strains_percent": [3.3, 1.5], "area_angstrom2": 108.7, "formula": "Ge65Si65Sn72V32", "electron_barrier_eV": 0.84, "hole_barrier_eV": 0.19, "interface_energy_J_per_m2": 0.91, "k_mesh": [6, 2, 1], "largest_force_eV_per_angstrom": 0.115, "relaxation_settled": true, "thickest_mixed_layer_angstrom": 0.0, "contact_atoms": 104, "contact_atoms_over_3.6_angstrom_from_the_semiconductors": 86, "structure_from_the_learned_potential": {"lattice_angstrom": [[0.0, 5.545, 0.0], [-19.603, 0.0, 0.0], [9.668, 0.076, 46.434]], "species": ["Sn", "Sn", "Sn", "Sn", "V", "V", "V", "V", "V", "V", "V", "V", "Sn", "Sn", "Sn", "Sn", "Sn", "Sn", "Sn", "Sn", "Sn", "Sn", "Sn", "Sn", "Si", "Ge", "Ge", "Ge", "Si", "Si", "Si", "Si", "Ge", "Ge", "Si", "Ge", "Ge", "Ge", "Ge", "Ge", "Si", "Si", "Si", "Si", "Si", "Si", "Si", "Si", "Si", "Ge", "Ge", "Ge", "Ge", "Ge", "Si", "Si", "Si", "Si", "Si", "Ge", "Ge", "Ge", "Ge", "Ge", "Si", "Si", "Si", "Si", "Si", "Ge", "Ge", "Ge", "Ge", "Ge", "Si", "Si", "Si", "Si", "Si", "Ge", "Ge", "Ge", "Ge", "Ge", "Si", "Si", "Si", "Si", "Si", "Ge", "Ge", "Ge", "Ge", "Ge", "Si", "Si", "Si", "Si", "Si", "Ge", "Ge", "Ge", "Ge", "Ge", "Si", "Si", "Si", "Si", "Si", "Ge", "Ge", "Ge", "Ge", "Ge", "Si", "Si", "Si", "Si", "Si", "Ge", "Ge", "Ge", "Ge", "Ge", "Ge", "Ge", "Ge", "Ge", "Si", "Si", "Ge", "Si", "Si", "Si", "Si", "Si", "Ge", "Si", "Ge", "Ge", "Ge", "Si", "Si", "Ge", "Si", "Ge", "Si", "Si", "Ge", "Si", "Ge", "Ge", "Si", "Ge", "Sn", "Sn", "Sn", "Sn", "Sn", "Sn", "Sn", "Sn", "Sn", "Sn", "Sn", "Sn", "V", "V", "V", "V", "V", "V", "V", "V", "Sn", "Sn", "Sn", "Sn", "Sn", "Sn", "Sn", "Sn", "Sn", "Sn", "Sn", "Sn", "Sn", "Sn", "Sn", "Sn", "V", "V", "V", "V", "V", "V", "V", "V", "Sn", "Sn", "Sn", "Sn", "Sn", "Sn", "Sn", "Sn", "Sn", "Sn", "Sn", "Sn", "Sn", "Sn", "Sn", "Sn", "V", "V", "V", "V", "V", "V", "V", "V", "Sn", "Sn", "Sn", "Sn", "Sn", "Sn", "Sn", "Sn", "Sn", "Sn", "Sn", "Sn"], "cartesian_positions_angstrom": [[-2.972, 2.072, -17.195], [-12.657, 2.06, -17.178], [-17.62, 4.924, -17.05], [-7.813, 4.818, -17.138], [-5.408, 0.58, -16.395], [-10.235, 3.535, -16.359], [-10.22, 0.56, -16.333], [-5.403, 3.524, -16.32], [-0.504, 3.431, -16.251], [-15.141, 0.853, -16.252], [-15.137, 3.411, -16.201], [-0.511, 0.849, -16.206], [-7.815, 2.052, -15.824], [-2.91, 4.835, -15.776], [-12.729, 4.816, -15.761], [-17.626, 2.24, -15.321], [-14.002, 2.018, -14.076], [-16.064, 5.041, -14.076], [-19.166, 5.057, -14.068], [-1.654, 2.03, -14.086], [-10.987, 1.977, -14.106], [-4.669, 1.976, -14.101], [-5.858, 4.838, -13.963], [-9.774, 4.83, -13.954], [-17.633, 2.611, -11.969], [-7.836, 4.02, -11.938], [-3.982, 4.293, -11.801], [-11.682, 4.291, -11.806], [-9.9, 2.657, -11.748], [-5.769, 2.666, -11.753], [-1.939, 2.95, -11.71], [-13.723, 2.941, -11.698], [-19.478, 4.129, -11.624], [-15.782, 4.126, -11.622], [-7.835, 5.434, -9.922], [-17.634, 1.447, -9.846], [-1.96, 1.421, -9.834], [-13.706, 1.414, -9.825], [-9.772, 1.301, -9.796], [-5.9, 1.307, -9.801], [-3.908, 5.564, -9.798], [-11.764, 5.555, -9.797], [-19.573, 5.611, -9.775], [-15.699, 5.608, -9.772], [-9.786, 2.743, -7.864], [-5.886, 2.745, -7.865], [-1.946, 2.782, -7.849], [-17.639, 2.811, -7.866], [-13.727, 2.779, -7.845], [-7.835, 4.136, -7.884], [-19.6, 4.194, -7.834], [-3.918, 4.146, -7.853], [-15.673, 4.191, -7.831], [-11.753, 4.142, -7.851], [-11.756, -0.009, -5.888], [-7.839, -0.013, -5.907], [-3.922, -0.008, -5.888], [0.003, 0.016, -5.87], [-15.683, 0.016, -5.87], [-13.714, 1.387, -5.884], [-9.796, 1.38, -5.885], [-5.879, 1.381, -5.886], [-1.962, 1.389, -5.886], [-17.64, 1.408, -5.9], [-9.802, 2.772, -3.921], [-5.881, 2.772, -3.921], [-1.96, 2.772, -3.921], [-17.643, 2.772, -3.921], [-13.722, 2.772, -3.921], [-11.762, 4.158, -3.921], [-7.841, 4.158, -3.921], [-3.921, 4.158, -3.921], [0.0, 4.158, -3.921], [-15.682, 4.158, -3.921], [-7.841, 0.0, -1.96], [-3.921, 0.0, -1.96], [0.0, 0.0, -1.96], [-15.682, 0.0, -1.96], [-11.762, 0.0, -1.96], [-9.802, 1.386, -1.96], [-5.881, 1.386, -1.96], [-1.96, 1.386, -1.96], [-17.643, 1.386, -1.96], [-13.722, 1.386, -1.96], [-5.881, 2.772, 0.0], [-1.96, 2.772, 0.0], [-17.643, 2.772, 0.0], [-13.722, 2.772, 0.0], [-9.802, 2.772, 0.0], [-7.841, 4.158, 0.0], [-3.921, 4.158, 0.0], [0.0, 4.158, 0.0], [-15.682, 4.158, 0.0], [-11.762, 4.158, 0.0], [-3.921, 0.0, 1.96], [0.0, 0.0, 1.96], [-15.682, 0.0, 1.96], [-11.762, 0.0, 1.96], [-7.841, 0.0, 1.96], [-5.881, 1.386, 1.96], [-1.96, 1.386, 1.96], [-17.643, 1.386, 1.96], [-13.722, 1.386, 1.96], [-9.802, 1.386, 1.96], [-1.96, 2.772, 3.921], [-17.643, 2.772, 3.921], [-13.722, 2.772, 3.921], [-9.802, 2.772, 3.921], [-5.881, 2.772, 3.921], [-3.921, 4.158, 3.921], [0.0, 4.158, 3.921], [-15.682, 4.158, 3.921], [-11.762, 4.158, 3.921], [-7.841, 4.158, 3.921], [-0.01, -0.004, 5.877], [-15.681, 0.011, 5.859], [-11.751, -0.006, 5.896], [-7.848, -0.006, 5.913], [-3.935, -0.012, 5.896], [-1.972, 1.375, 5.876], [-17.649, 1.378, 5.872], [-13.708, 1.38, 5.873], [-9.797, 1.402, 5.908], [-5.892, 1.392, 5.902], [-15.682, 4.144, 7.787], [-3.92, 4.13, 7.858], [-19.613, 4.142, 7.827], [-11.769, 4.174, 7.881], [-13.726, 2.772, 7.824], [-17.65, 2.768, 7.825], [-7.855, 4.193, 7.927], [-1.956, 2.733, 7.851], [-5.904, 2.773, 7.886], [-9.807, 2.78, 7.897], [-15.709, 5.506, 9.742], [-3.91, 5.518, 9.816], [-17.636, 1.341, 9.75], [-19.561, 5.481, 9.814], [-1.945, 1.326, 9.808], [-5.852, 1.372, 9.849], [-13.776, 1.407, 9.791], [-11.822, 0.036, 9.848], [-7.859, 5.583, 9.936], [-9.857, 1.416, 9.888], [-2.0, 2.854, 11.653], [-19.494, 3.947, 11.679], [-13.743, 2.934, 11.664], [-5.716, 2.84, 11.757], [-15.824, 4.114, 11.688], [-10.001, 2.966, 11.75], [-7.837, 4.131, 11.886], [-3.85, 4.403, 11.929], [-17.553, 2.458, 11.862], [-11.904, 4.477, 11.975], [-16.603, 0.303, 13.612], [-13.949, 1.785, 13.953], [-1.61, 1.925, 14.026], [-10.686, 2.02, 14.081], [-4.949, 1.982, 14.137], [-0.01, 5.043, 14.073], [-6.263, 4.764, 14.254], [-9.349, 5.024, 14.286], [-12.711, 4.9, 15.566], [-3.1, 4.957, 15.742], [-7.898, 2.16, 15.91], [-17.815, 2.332, 15.742], [-17.667, 5.092, 16.116], [-15.361, 0.801, 16.168], [-12.588, 2.189, 16.187], [-3.069, 2.19, 16.277], [-0.756, 3.513, 16.288], [-10.358, 3.486, 16.395], [-5.602, 0.699, 16.503], [-7.787, 4.96, 16.532], [-15.214, 3.607, 16.863], [-0.615, 0.774, 17.148], [-5.446, 3.5, 17.273], [-10.338, 0.714, 17.237], [-12.03, 3.548, 18.628], [-7.111, 0.779, 18.834], [-2.241, 3.539, 18.648], [-16.918, 0.809, 18.557], [-13.654, 0.829, 18.485], [-8.786, 3.556, 18.731], [-3.859, 0.799, 18.682], [-18.591, 3.65, 18.522], [-15.252, 3.564, 20.054], [-10.348, 0.784, 20.241], [-5.473, 3.538, 20.282], [-0.566, 0.791, 20.159], [-12.852, 5.052, 20.83], [-7.945, 2.266, 20.986], [-3.022, 4.928, 20.913], [-17.725, 2.287, 20.801], [-12.847, 2.067, 20.93], [-7.937, 4.828, 21.073], [-3.017, 2.172, 21.006], [-17.719, 4.856, 20.898], [-15.314, 0.792, 21.603], [-10.444, 3.555, 21.719], [-5.478, 0.782, 21.754], [-0.571, 3.569, 21.659], [-13.636, 3.564, 23.14], [-8.734, 0.78, 23.257], [-3.824, 3.552, 23.248], [-18.503, 0.788, 23.132], [-12.021, 0.754, 23.245], [-7.11, 3.529, 23.345], [-2.2, 0.746, 23.25], [-16.889, 3.518, 23.192], [-10.411, 3.573, 24.805], [-5.51, 0.811, 24.83], [-0.588, 3.573, 24.743], [-15.303, 0.785, 24.72], [-10.325, 0.82, 25.5], [-5.407, 3.602, 25.523], [-0.485, 0.817, 25.431], [-15.213, 3.57, 25.418], [-12.909, 4.893, 25.546], [-8.031, 2.132, 25.627], [-3.135, 4.894, 25.591], [-17.813, 2.109, 25.524], [-12.834, 2.135, 26.24], [-7.94, 4.926, 26.327], [-3.017, 2.14, 26.264], [-17.718, 4.899, 26.218], [-9.575, 2.182, 27.889], [-4.743, 4.962, 27.88], [-19.398, 2.149, 27.798], [-14.497, 4.913, 27.762], [-11.178, 4.963, 27.826], [-6.348, 2.228, 27.865], [-1.408, 4.936, 27.744], [-16.111, 2.152, 27.753]]}, "structure_relaxed_in_r2scan": {"lattice_angstrom": [[0.0, 5.545, 0.0], [-19.603, 0.0, 0.0], [9.844, 0.052, 46.345]], "species": ["Sn", "Sn", "Sn", "Sn", "V", "V", "V", "V", "V", "V", "V", "V", "Sn", "Sn", "Sn", "Sn", "Sn", "Sn", "Sn", "Sn", "Sn", "Sn", "Sn", "Sn", "Si", "Ge", "Ge", "Ge", "Si", "Si", "Si", "Si", "Ge", "Ge", "Si", "Ge", "Ge", "Ge", "Ge", "Ge", "Si", "Si", "Si", "Si", "Si", "Si", "Si", "Si", "Si", "Ge", "Ge", "Ge", "Ge", "Ge", "Si", "Si", "Si", "Si", "Si", "Ge", "Ge", "Ge", "Ge", "Ge", "Si", "Si", "Si", "Si", "Si", "Ge", "Ge", "Ge", "Ge", "Ge", "Si", "Si", "Si", "Si", "Si", "Ge", "Ge", "Ge", "Ge", "Ge", "Si", "Si", "Si", "Si", "Si", "Ge", "Ge", "Ge", "Ge", "Ge", "Si", "Si", "Si", "Si", "Si", "Ge", "Ge", "Ge", "Ge", "Ge", "Si", "Si", "Si", "Si", "Si", "Ge", "Ge", "Ge", "Ge", "Ge", "Si", "Si", "Si", "Si", "Si", "Ge", "Ge", "Ge", "Ge", "Ge", "Ge", "Ge", "Ge", "Ge", "Si", "Si", "Ge", "Si", "Si", "Si", "Si", "Si", "Ge", "Si", "Ge", "Ge", "Ge", "Si", "Si", "Ge", "Si", "Ge", "Si", "Si", "Ge", "Si", "Ge", "Ge", "Si", "Ge", "Sn", "Sn", "Sn", "Sn", "Sn", "Sn", "Sn", "Sn", "Sn", "Sn", "Sn", "Sn", "V", "V", "V", "V", "V", "V", "V", "V", "Sn", "Sn", "Sn", "Sn", "Sn", "Sn", "Sn", "Sn", "Sn", "Sn", "Sn", "Sn", "Sn", "Sn", "Sn", "Sn", "V", "V", "V", "V", "V", "V", "V", "V", "Sn", "Sn", "Sn", "Sn", "Sn", "Sn", "Sn", "Sn", "Sn", "Sn", "Sn", "Sn", "Sn", "Sn", "Sn", "Sn", "V", "V", "V", "V", "V", "V", "V", "V", "Sn", "Sn", "Sn", "Sn", "Sn", "Sn", "Sn", "Sn", "Sn", "Sn", "Sn", "Sn"], "cartesian_positions_angstrom": [[-2.96, 2.056, -17.169], [-12.701, 2.033, -17.139], [-17.626, 4.92, -17.029], [-7.835, 4.79, -16.952], [-5.452, 0.622, -16.371], [-10.224, 3.392, -16.328], [-10.217, 0.632, -16.328], [-5.437, 3.404, -16.317], [-0.525, 3.501, -16.215], [-15.132, 0.742, -16.201], [-15.142, 3.504, -16.178], [-0.536, 0.752, -16.202], [-7.828, 2.027, -15.704], [-2.951, 4.815, -15.737], [-12.712, 4.794, -15.702], [-17.633, 2.24, -15.05], [-14.059, 2.021, -14.031], [-16.101, 5.036, -14.009], [-19.184, 5.032, -14.02], [-1.618, 2.021, -14.048], [-11.061, 1.957, -14.055], [-4.611, 1.952, -14.068], [-5.759, 4.816, -13.92], [-9.9, 4.815, -13.911], [-17.635, 2.634, -11.917], [-7.842, 3.982, -11.942], [-4.032, 4.232, -11.741], [-11.641, 4.236, -11.734], [-9.9, 2.584, -11.742], [-5.779, 2.58, -11.758], [-1.926, 2.962, -11.674], [-13.752, 2.973, -11.667], [-19.486, 4.153, -11.561], [-15.794, 4.162, -11.552], [-7.838, 5.393, -9.898], [-17.643, 1.476, -9.797], [-1.974, 1.426, -9.812], [-13.709, 1.433, -9.807], [-9.748, 1.286, -9.764], [-5.93, 1.291, -9.77], [-3.924, 5.566, -9.776], [-11.759, 5.571, -9.772], [-19.571, 5.638, -9.735], [-15.714, 5.642, -9.727], [-9.786, 2.741, -7.845], [-5.894, 2.74, -7.846], [-1.957, 2.779, -7.832], [-17.644, 2.844, -7.84], [-13.725, 2.781, -7.827], [-7.84, 4.125, -7.862], [-19.62, 4.2, -7.814], [-3.923, 4.135, -7.848], [-15.667, 4.2, -7.81], [-11.759, 4.136, -7.848], [-11.755, -0.011, -5.886], [-7.841, -0.011, -5.897], [-3.926, -0.012, -5.887], [-0.001, 0.02, -5.86], [-15.682, 0.021, -5.858], [-13.716, 1.384, -5.873], [-9.802, 1.376, -5.876], [-5.88, 1.375, -5.876], [-1.966, 1.385, -5.875], [-17.643, 1.412, -5.893], [-9.802, 2.772, -3.921], [-5.881, 2.772, -3.921], [-1.96, 2.772, -3.921], [-17.643, 2.772, -3.921], [-13.722, 2.772, -3.921], [-11.762, 4.158, -3.921], [-7.841, 4.158, -3.921], [-3.921, 4.158, -3.921], [0.0, 4.158, -3.921], [-15.682, 4.158, -3.921], [-7.841, 0.0, -1.96], [-3.921, 0.0, -1.96], [0.0, 0.0, -1.96], [-15.682, 0.0, -1.96], [-11.762, 0.0, -1.96], [-9.802, 1.386, -1.96], [-5.881, 1.386, -1.96], [-1.96, 1.386, -1.96], [-17.643, 1.386, -1.96], [-13.722, 1.386, -1.96], [-5.881, 2.772, 0.0], [-1.96, 2.772, 0.0], [-17.643, 2.772, 0.0], [-13.722, 2.772, 0.0], [-9.802, 2.772, 0.0], [-7.841, 4.158, 0.0], [-3.921, 4.158, 0.0], [0.0, 4.158, 0.0], [-15.682, 4.158, 0.0], [-11.762, 4.158, 0.0], [-3.921, 0.0, 1.96], [0.0, 0.0, 1.96], [-15.682, 0.0, 1.96], [-11.762, 0.0, 1.96], [-7.841, 0.0, 1.96], [-5.881, 1.386, 1.96], [-1.96, 1.386, 1.96], [-17.643, 1.386, 1.96], [-13.722, 1.386, 1.96], [-9.802, 1.386, 1.96], [-1.96, 2.772, 3.921], [-17.643, 2.772, 3.921], [-13.722, 2.772, 3.921], [-9.802, 2.772, 3.921], [-5.881, 2.772, 3.921], [-3.921, 4.158, 3.921], [0.0, 4.158, 3.921], [-15.682, 4.158, 3.921], [-11.762, 4.158, 3.921], [-7.841, 4.158, 3.921], [-0.011, -0.002, 5.871], [-15.691, 0.015, 5.847], [-11.751, -0.01, 5.893], [-7.846, -0.005, 5.907], [-3.931, -0.016, 5.898], [-1.972, 1.374, 5.872], [-17.658, 1.381, 5.864], [-13.713, 1.366, 5.855], [-9.801, 1.396, 5.891], [-5.89, 1.388, 5.895], [-15.682, 4.136, 7.752], [-3.913, 4.128, 7.862], [-19.619, 4.148, 7.815], [-11.781, 4.156, 7.871], [-13.734, 2.767, 7.785], [-17.655, 2.782, 7.805], [-7.851, 4.184, 7.908], [-1.947, 2.736, 7.844], [-5.897, 2.772, 7.869], [-9.806, 2.78, 7.865], [-15.709, 5.509, 9.686], [-3.912, 5.539, 9.802], [-17.634, 1.341, 9.713], [-19.557, 5.492, 9.795], [-1.948, 1.345, 9.808], [-5.87, 1.373, 9.828], [-13.78, 1.406, 9.741], [-11.83, 0.035, 9.822], [-7.868, 5.563, 9.914], [-9.869, 1.389, 9.824], [-1.996, 2.875, 11.663], [-19.458, 3.93, 11.647], [-13.712, 2.956, 11.585], [-5.716, 2.822, 11.752], [-15.804, 4.116, 11.626], [-10.012, 2.931, 11.667], [-7.862, 4.065, 11.847], [-3.861, 4.418, 11.91], [-17.512, 2.442, 11.827], [-11.889, 4.47, 11.949], [-16.519, 0.31, 13.537], [-13.843, 1.731, 13.836], [-1.513, 1.863, 13.986], [-10.484, 1.921, 14.012], [-4.875, 1.954, 14.104], [0.089, 5.056, 14.022], [-6.012, 4.685, 14.349], [-9.087, 4.976, 14.188], [-12.369, 4.814, 15.203], [-2.955, 4.906, 15.579], [-7.736, 2.046, 15.853], [-17.771, 2.25, 15.655], [-17.566, 5.048, 16.066], [-15.174, 0.771, 16.123], [-12.431, 2.076, 16.057], [-3.006, 2.119, 16.241], [-0.593, 3.489, 16.24], [-10.092, 3.429, 16.319], [-5.394, 0.697, 16.492], [-7.705, 4.856, 16.537], [-15.046, 3.57, 16.338], [-0.545, 0.737, 17.122], [-5.315, 3.468, 17.281], [-10.195, 0.635, 17.198], [-11.888, 3.464, 18.497], [-6.984, 0.702, 18.786], [-2.138, 3.487, 18.593], [-16.775, 0.765, 18.441], [-13.439, 0.725, 18.385], [-8.597, 3.453, 18.746], [-3.682, 0.736, 18.66], [-18.444, 3.583, 18.498], [-15.141, 3.494, 20.209], [-10.234, 0.726, 20.124], [-5.356, 3.48, 20.232], [-0.438, 0.743, 20.042], [-12.725, 4.887, 20.767], [-7.805, 2.082, 21.012], [-2.876, 4.852, 20.922], [-17.568, 2.118, 20.751], [-12.721, 2.093, 20.841], [-7.808, 4.869, 21.069], [-2.874, 2.138, 20.984], [-17.57, 4.92, 20.806], [-15.142, 0.728, 21.528], [-10.3, 3.492, 21.568], [-5.323, 0.717, 21.619], [-0.406, 3.518, 21.553], [-13.486, 3.504, 23.13], [-8.638, 0.713, 23.269], [-3.694, 3.475, 23.239], [-18.365, 0.746, 23.102], [-11.908, 0.712, 23.139], [-6.983, 3.5, 23.28], [-2.033, 0.699, 23.171], [-16.79, 3.505, 23.11], [-10.253, 3.5, 24.867], [-5.361, 0.737, 24.953], [-0.452, 3.484, 24.727], [-15.121, 0.732, 24.674], [-10.274, 0.736, 25.416], [-5.348, 3.5, 25.454], [-0.425, 0.711, 25.366], [-15.144, 3.495, 25.348], [-12.688, 4.894, 25.484], [-7.798, 2.132, 25.579], [-2.87, 4.885, 25.532], [-17.575, 2.113, 25.454], [-12.707, 2.112, 26.218], [-7.807, 4.899, 26.338], [-2.855, 2.113, 26.249], [-17.57, 4.884, 26.062], [-9.392, 2.13, 27.859], [-4.56, 4.898, 27.807], [-19.234, 2.095, 27.697], [-14.374, 4.868, 27.688], [-11.014, 4.924, 27.775], [-6.2, 2.172, 27.883], [-1.216, 4.869, 27.722], [-15.963, 2.1, 27.691]]}}, {"contact_face": "(001)", "contact_strains_percent": [4.1, 0.7], "area_angstrom2": 108.7, "formula": "Ge65Si63Sn64V33", "electron_barrier_eV": 0.89, "hole_barrier_eV": 0.15, "interface_energy_J_per_m2": 0.89, "k_mesh": [6, 2, 1], "largest_force_eV_per_angstrom": 0.116, "relaxation_settled": true, "thickest_mixed_layer_angstrom": 0.0, "contact_atoms": 97, "contact_atoms_over_3.6_angstrom_from_the_semiconductors": 72, "structure_from_the_learned_potential": {"lattice_angstrom": [[0.0, 5.545, 0.0], [-19.603, 0.0, 0.0], [2.492, -0.108, 43.867]], "species": ["Sn", "Sn", "Sn", "Sn", "V", "V", "V", "V", "V", "V", "V", "V", "Sn", "Sn", "Sn", "Sn", "Sn", "Sn", "Sn", "Sn", "Sn", "Sn", "Sn", "Sn", "Ge", "Si", "Ge", "Ge", "Si", "Ge", "Si", "Si", "Ge", "Si", "Si", "Ge", "Ge", "Si", "Ge", "Si", "Ge", "Ge", "Si", "Si", "Si", "Si", "Si", "Ge", "Si", "Si", "Ge", "Ge", "Ge", "Ge", "Si", "Si", "Si", "Si", "Si", "Ge", "Ge", "Ge", "Ge", "Ge", "Si", "Si", "Si", "Si", "Si", "Ge", "Ge", "Ge", "Ge", "Ge", "Si", "Si", "Si", "Si", "Si", "Ge", "Ge", "Ge", "Ge", "Ge", "Si", "Si", "Si", "Si", "Si", "Ge", "Ge", "Ge", "Ge", "Ge", "Si", "Si", "Si", "Si", "Si", "Ge", "Ge", "Ge", "Ge", "Ge", "Si", "Si", "Si", "Si", "Si", "Ge", "Ge", "Ge", "Ge", "Ge", "Si", "Si", "Si", "Si", "Si", "Ge", "Ge", "Ge", "Ge", "Ge", "Ge", "Ge", "Si", "Si", "Ge", "Ge", "Si", "Si", "Ge", "Si", "Ge", "Si", "Si", "Ge", "Ge", "Si", "Si", "Ge", "Ge", "Si", "Ge", "Si", "Ge", "Ge", "Ge", "Ge", "Si", "Si", "V", "Sn", "Sn", "Sn", "Sn", "V", "V", "V", "V", "V", "V", "V", "V", "Sn", "Sn", "Sn", "Sn", "Sn", "Sn", "Sn", "Sn", "Sn", "Sn", "Sn", "Sn", "Sn", "Sn", "Sn", "Sn", "V", "V", "V", "V", "V", "V", "V", "V", "Sn", "Sn", "Sn", "Sn", "Sn", "Sn", "Sn", "Sn", "Sn", "Sn", "Sn", "Sn", "Sn", "Sn", "Sn", "Sn", "V", "V", "V", "V", "V", "V", "V", "V", "Sn", "Sn", "Sn", "Sn", "Sn", "Sn", "Sn", "Sn", "Sn", "Sn", "Sn", "Sn"], "cartesian_positions_angstrom": [[-10.316, 0.72, -17.241], [-5.402, 3.514, -17.308], [-0.585, 0.782, -17.147], [-15.198, 3.617, -16.848], [-7.75, 4.98, -16.6], [-5.558, 0.707, -16.464], [-10.316, 3.498, -16.362], [-3.02, 2.212, -16.347], [-12.557, 2.213, -16.234], [-0.728, 3.52, -16.247], [-17.643, 5.106, -16.162], [-15.337, 0.813, -16.084], [-17.798, 2.34, -15.73], [-7.864, 2.173, -15.946], [-3.067, 4.971, -15.772], [-12.692, 4.914, -15.563], [-9.305, 5.038, -14.306], [-6.232, 4.743, -14.286], [0.012, 5.052, -14.069], [-4.915, 1.976, -14.135], [-10.65, 2.032, -14.081], [-1.586, 1.944, -14.04], [-13.899, 1.814, -13.958], [-16.582, 0.304, -13.611], [-11.876, 4.496, -11.974], [-17.532, 2.471, -11.867], [-3.831, 4.416, -11.935], [-7.816, 4.14, -11.9], [-9.982, 2.975, -11.745], [-15.802, 4.124, -11.684], [-13.715, 2.954, -11.667], [-5.691, 2.85, -11.756], [-19.47, 3.959, -11.671], [-1.979, 2.865, -11.662], [-7.842, 5.59, -9.944], [-9.84, 1.424, -9.886], [-13.759, 1.417, -9.796], [-11.805, 5.591, -9.847], [-1.93, 1.337, -9.813], [-19.544, 5.494, -9.811], [-5.833, 1.379, -9.852], [-17.617, 1.353, -9.752], [-3.891, 5.526, -9.823], [-15.692, 5.516, -9.74], [-9.794, 2.787, -7.896], [-1.946, 2.74, -7.853], [-5.889, 2.775, -7.888], [-7.84, 4.197, -7.931], [-17.639, 2.777, -7.827], [-13.713, 2.777, -7.826], [-11.758, 4.181, -7.88], [-19.604, 4.149, -7.826], [-3.908, 4.139, -7.861], [-15.668, 4.149, -7.787], [-11.744, -0.002, -5.894], [-7.842, -0.004, -5.916], [-3.929, -0.01, -5.895], [-0.003, -0.001, -5.875], [-15.677, 0.012, -5.859], [-13.703, 1.381, -5.874], [-9.791, 1.405, -5.907], [-5.886, 1.394, -5.902], [-1.965, 1.377, -5.877], [-17.643, 1.384, -5.874], [-9.802, 2.772, -3.921], [-5.881, 2.772, -3.921], [-1.96, 2.772, -3.921], [-17.643, 2.772, -3.921], [-13.722, 2.772, -3.921], [-11.762, 4.158, -3.921], [-7.841, 4.158, -3.921], [-3.921, 4.158, -3.921], [0.0, 4.158, -3.921], [-15.682, 4.158, -3.921], [-7.841, 0.0, -1.96], [-3.921, 0.0, -1.96], [0.0, 0.0, -1.96], [-15.682, 0.0, -1.96], [-11.762, 0.0, -1.96], [-9.802, 1.386, -1.96], [-5.881, 1.386, -1.96], [-1.96, 1.386, -1.96], [-17.643, 1.386, -1.96], [-13.722, 1.386, -1.96], [-5.881, 2.772, 0.0], [-1.96, 2.772, 0.0], [-17.643, 2.772, 0.0], [-13.722, 2.772, 0.0], [-9.802, 2.772, 0.0], [-7.841, 4.158, 0.0], [-3.921, 4.158, 0.0], [0.0, 4.158, 0.0], [-15.682, 4.158, 0.0], [-11.762, 4.158, 0.0], [-3.921, 0.0, 1.96], [0.0, 0.0, 1.96], [-15.682, 0.0, 1.96], [-11.762, 0.0, 1.96], [-7.841, 0.0, 1.96], [-5.881, 1.386, 1.96], [-1.96, 1.386, 1.96], [-17.643, 1.386, 1.96], [-13.722, 1.386, 1.96], [-9.802, 1.386, 1.96], [-1.96, 2.772, 3.921], [-17.643, 2.772, 3.921], [-13.722, 2.772, 3.921], [-9.802, 2.772, 3.921], [-5.881, 2.772, 3.921], [-3.921, 4.158, 3.921], [0.0, 4.158, 3.921], [-15.682, 4.158, 3.921], [-11.762, 4.158, 3.921], [-7.841, 4.158, 3.921], [0.004, 0.016, 5.877], [-15.665, 0.01, 5.894], [-11.774, -0.04, 5.973], [-7.864, -0.015, 5.875], [-3.924, 0.007, 5.841], [-1.96, 1.373, 5.841], [-17.63, 1.396, 5.866], [-13.708, 1.412, 5.957], [-9.827, 1.377, 5.896], [-5.889, 1.36, 5.867], [-3.921, 4.133, 7.751], [-7.821, 4.071, 7.777], [-17.679, 2.844, 7.775], [-1.966, 2.779, 7.759], [-0.042, 4.178, 7.835], [-15.683, 4.207, 7.88], [-5.853, 2.742, 7.822], [-9.812, 2.705, 7.904], [-11.758, 4.156, 8.025], [-13.739, 2.775, 8.003], [-17.862, 1.392, 9.619], [-3.911, 5.568, 9.648], [-7.597, 5.485, 9.659], [-1.949, 1.356, 9.658], [-9.59, 1.21, 9.797], [-15.864, 0.134, 9.788], [-0.096, 5.44, 9.885], [-5.775, 1.461, 9.835], [-14.0, 1.75, 10.214], [-11.493, 5.17, 10.281], [-11.346, 2.802, 11.461], [-14.066, 4.147, 11.57], [-3.958, 4.462, 11.727], [-7.556, 4.437, 11.788], [-17.966, 2.42, 11.82], [-16.666, 4.652, 11.843], [-1.806, 2.448, 11.758], [-8.779, 2.231, 11.919], [-12.743, 0.662, 12.146], [-0.242, 4.982, 12.627], [-5.695, 1.994, 12.602], [-10.37, 4.943, 13.128], [-15.087, 2.022, 13.154], [-0.312, 2.228, 13.628], [-5.59, 4.769, 13.612], [-7.939, 0.601, 13.69], [-2.809, 3.482, 13.626], [-12.736, 3.487, 13.778], [-17.482, 0.754, 13.714], [-15.002, 4.851, 13.828], [-10.449, 2.122, 13.822], [-2.92, 0.729, 14.067], [-7.896, 3.365, 14.643], [-17.553, 3.561, 14.666], [-12.718, 0.711, 14.855], [-1.246, 3.532, 15.951], [-6.228, 0.695, 15.954], [-19.205, 0.732, 15.944], [-4.55, 3.438, 15.851], [-11.144, 3.511, 16.147], [-15.977, 0.73, 16.117], [-9.477, 0.694, 16.055], [-14.314, 3.462, 16.123], [-2.881, 0.666, 17.597], [-17.572, 3.466, 17.645], [-12.709, 0.673, 17.794], [-7.836, 3.413, 17.618], [-0.382, 4.925, 18.221], [-15.096, 2.13, 18.395], [-10.205, 4.896, 18.369], [-5.276, 2.098, 18.169], [-17.696, 0.667, 18.4], [-12.814, 3.42, 18.507], [-7.923, 0.617, 18.372], [-2.997, 3.412, 18.241], [-0.462, 2.136, 19.032], [-15.203, 4.88, 19.188], [-10.272, 2.11, 19.165], [-5.393, 4.848, 18.979], [-2.074, 4.814, 20.5], [-16.78, 2.078, 20.653], [-11.9, 4.814, 20.72], [-6.984, 2.013, 20.532], [-18.46, 4.857, 20.666], [-13.575, 2.071, 20.8], [-8.689, 4.798, 20.684], [-3.75, 2.054, 20.551], [-0.438, 2.105, 22.116], [-15.153, 4.894, 22.271], [-10.304, 2.115, 22.257], [-5.371, 4.86, 22.045], [-17.547, 3.432, 22.92], [-12.648, 0.654, 23.02], [-7.755, 3.389, 22.831], [-2.825, 0.634, 22.759], [-0.562, 4.906, 22.918], [-15.277, 2.157, 23.081], [-10.4, 4.914, 23.066], [-5.47, 2.117, 22.843], [-2.941, 3.43, 23.541], [-17.654, 0.681, 23.711], [-12.758, 3.458, 23.859], [-7.834, 0.646, 23.609], [-19.281, 3.468, 25.172], [-14.351, 0.729, 25.321], [-9.447, 3.495, 25.231], [-4.54, 0.688, 24.996], [-16.054, 3.555, 25.344], [-11.133, 0.75, 25.402], [-6.212, 3.486, 25.107], [-1.332, 0.709, 25.174]]}, "structure_relaxed_in_r2scan": {"lattice_angstrom": [[0.0, 5.545, 0.0], [-19.603, 0.0, 0.0], [2.415, -0.041, 43.765]], "species": ["Sn", "Sn", "Sn", "Sn", "V", "V", "V", "V", "V", "V", "V", "V", "Sn", "Sn", "Sn", "Sn", "Sn", "Sn", "Sn", "Sn", "Sn", "Sn", "Sn", "Sn", "Ge", "Si", "Ge", "Ge", "Si", "Ge", "Si", "Si", "Ge", "Si", "Si", "Ge", "Ge", "Si", "Ge", "Si", "Ge", "Ge", "Si", "Si", "Si", "Si", "Si", "Ge", "Si", "Si", "Ge", "Ge", "Ge", "Ge", "Si", "Si", "Si", "Si", "Si", "Ge", "Ge", "Ge", "Ge", "Ge", "Si", "Si", "Si", "Si", "Si", "Ge", "Ge", "Ge", "Ge", "Ge", "Si", "Si", "Si", "Si", "Si", "Ge", "Ge", "Ge", "Ge", "Ge", "Si", "Si", "Si", "Si", "Si", "Ge", "Ge", "Ge", "Ge", "Ge", "Si", "Si", "Si", "Si", "Si", "Ge", "Ge", "Ge", "Ge", "Ge", "Si", "Si", "Si", "Si", "Si", "Ge", "Ge", "Ge", "Ge", "Ge", "Si", "Si", "Si", "Si", "Si", "Ge", "Ge", "Ge", "Ge", "Ge", "Ge", "Ge", "Si", "Si", "Ge", "Ge", "Si", "Si", "Ge", "Si", "Ge", "Si", "Si", "Ge", "Ge", "Si", "Si", "Ge", "Ge", "Si", "Ge", "Si", "Ge", "Ge", "Ge", "Ge", "Si", "Si", "V", "Sn", "Sn", "Sn", "Sn", "V", "V", "V", "V", "V", "V", "V", "V", "Sn", "Sn", "Sn", "Sn", "Sn", "Sn", "Sn", "Sn", "Sn", "Sn", "Sn", "Sn", "Sn", "Sn", "Sn", "Sn", "V", "V", "V", "V", "V", "V", "V", "V", "Sn", "Sn", "Sn", "Sn", "Sn", "Sn", "Sn", "Sn", "Sn", "Sn", "Sn", "Sn", "Sn", "Sn", "Sn", "Sn", "V", "V", "V", "V", "V", "V", "V", "V", "Sn", "Sn", "Sn", "Sn", "Sn", "Sn", "Sn", "Sn", "Sn", "Sn", "Sn", "Sn"], "cartesian_positions_angstrom": [[-10.225, 0.666, -17.182], [-5.315, 3.463, -17.295], [-0.544, 0.733, -17.088], [-15.097, 3.546, -16.66], [-7.737, 4.851, -16.6], [-5.412, 0.685, -16.45], [-10.106, 3.455, -16.293], [-3.023, 2.107, -16.278], [-12.49, 2.082, -16.118], [-0.583, 3.496, -16.184], [-17.591, 5.012, -16.099], [-15.166, 0.741, -16.049], [-17.724, 2.241, -15.624], [-7.746, 2.058, -15.869], [-2.97, 4.887, -15.581], [-12.502, 4.804, -15.329], [-9.178, 4.986, -14.214], [-6.071, 4.678, -14.322], [0.081, 5.05, -13.997], [-4.882, 1.941, -14.089], [-10.534, 1.961, -14.022], [-1.476, 1.906, -14.002], [-13.845, 1.735, -13.841], [-16.509, 0.272, -13.54], [-11.898, 4.506, -11.946], [-17.518, 2.429, -11.827], [-3.834, 4.425, -11.918], [-7.825, 4.075, -11.849], [-10.014, 2.966, -11.68], [-15.802, 4.094, -11.61], [-13.698, 2.95, -11.581], [-5.676, 2.828, -11.734], [-19.447, 3.932, -11.62], [-1.981, 2.875, -11.656], [-7.852, 5.578, -9.907], [-9.851, 1.409, -9.831], [-13.778, 1.413, -9.728], [-11.823, 5.601, -9.818], [-1.937, 1.348, -9.802], [-19.551, 5.492, -9.775], [-5.852, 1.379, -9.82], [-17.627, 1.337, -9.712], [-3.898, 5.542, -9.809], [-15.7, 5.508, -9.684], [-9.795, 2.792, -7.865], [-1.951, 2.749, -7.844], [-5.901, 2.781, -7.868], [-7.85, 4.189, -7.904], [-17.65, 2.783, -7.807], [-13.726, 2.785, -7.781], [-11.766, 4.165, -7.869], [-19.616, 4.141, -7.806], [-3.919, 4.133, -7.864], [-15.679, 4.134, -7.751], [-11.746, -0.006, -5.891], [-7.84, 0.009, -5.906], [-3.929, -0.012, -5.898], [-0.008, 0.005, -5.87], [-15.68, 0.02, -5.848], [-13.702, 1.372, -5.858], [-9.799, 1.398, -5.896], [-5.885, 1.396, -5.899], [-1.973, 1.378, -5.878], [-17.65, 1.382, -5.866], [-9.802, 2.772, -3.921], [-5.881, 2.772, -3.921], [-1.96, 2.772, -3.921], [-17.643, 2.772, -3.921], [-13.722, 2.772, -3.921], [-11.762, 4.158, -3.921], [-7.841, 4.158, -3.921], [-3.921, 4.158, -3.921], [0.0, 4.158, -3.921], [-15.682, 4.158, -3.921], [-7.841, 0.0, -1.96], [-3.921, 0.0, -1.96], [0.0, 0.0, -1.96], [-15.682, 0.0, -1.96], [-11.762, 0.0, -1.96], [-9.802, 1.386, -1.96], [-5.881, 1.386, -1.96], [-1.96, 1.386, -1.96], [-17.643, 1.386, -1.96], [-13.722, 1.386, -1.96], [-5.881, 2.772, 0.0], [-1.96, 2.772, 0.0], [-17.643, 2.772, 0.0], [-13.722, 2.772, 0.0], [-9.802, 2.772, 0.0], [-7.841, 4.158, 0.0], [-3.921, 4.158, 0.0], [0.0, 4.158, 0.0], [-15.682, 4.158, 0.0], [-11.762, 4.158, 0.0], [-3.921, 0.0, 1.96], [0.0, 0.0, 1.96], [-15.682, 0.0, 1.96], [-11.762, 0.0, 1.96], [-7.841, 0.0, 1.96], [-5.881, 1.386, 1.96], [-1.96, 1.386, 1.96], [-17.643, 1.386, 1.96], [-13.722, 1.386, 1.96], [-9.802, 1.386, 1.96], [-1.96, 2.772, 3.921], [-17.643, 2.772, 3.921], [-13.722, 2.772, 3.921], [-9.802, 2.772, 3.921], [-5.881, 2.772, 3.921], [-3.921, 4.158, 3.921], [0.0, 4.158, 3.921], [-15.682, 4.158, 3.921], [-11.762, 4.158, 3.921], [-7.841, 4.158, 3.921], [-0.002, 0.02, 5.864], [-15.663, 0.007, 5.891], [-11.764, -0.03, 5.953], [-7.852, -0.0, 5.866], [-3.919, 0.013, 5.829], [-1.96, 1.372, 5.831], [-17.632, 1.382, 5.858], [-13.706, 1.404, 5.949], [-9.82, 1.38, 5.893], [-5.881, 1.364, 5.858], [-3.907, 4.143, 7.734], [-7.809, 4.097, 7.771], [-17.679, 2.832, 7.756], [-1.964, 2.778, 7.742], [-0.036, 4.162, 7.8], [-15.687, 4.194, 7.872], [-5.844, 2.77, 7.786], [-9.794, 2.73, 7.883], [-11.752, 4.166, 8.012], [-13.738, 2.772, 7.984], [-17.898, 1.374, 9.581], [-3.911, 5.576, 9.619], [-7.565, 5.524, 9.636], [-1.957, 1.384, 9.66], [-9.573, 1.217, 9.766], [-15.9, 0.137, 9.76], [-0.127, 5.436, 9.811], [-5.752, 1.5, 9.79], [-14.0, 1.687, 10.175], [-11.484, 5.216, 10.24], [-11.351, 2.78, 11.419], [-14.054, 4.152, 11.537], [-3.953, 4.523, 11.733], [-7.551, 4.472, 11.784], [-17.937, 2.386, 11.8], [-16.667, 4.639, 11.833], [-1.85, 2.374, 11.814], [-8.75, 2.239, 11.902], [-12.746, 0.639, 12.121], [-0.182, 4.93, 12.494], [-5.714, 1.98, 12.515], [-10.38, 4.915, 13.089], [-15.086, 2.019, 13.13], [-0.252, 2.156, 13.6], [-5.598, 4.753, 13.588], [-7.98, 0.63, 13.701], [-2.906, 3.459, 13.626], [-12.748, 3.469, 13.794], [-17.478, 0.741, 13.725], [-14.999, 4.842, 13.832], [-10.421, 2.078, 13.826], [-2.918, 0.697, 14.095], [-7.902, 3.385, 14.629], [-17.564, 3.534, 14.65], [-12.72, 0.705, 14.844], [-1.25, 3.48, 15.886], [-6.218, 0.664, 15.918], [-19.229, 0.693, 15.944], [-4.588, 3.421, 15.867], [-11.139, 3.476, 16.133], [-15.988, 0.72, 16.104], [-9.475, 0.659, 16.095], [-14.311, 3.453, 16.156], [-2.916, 0.68, 17.469], [-17.585, 3.471, 17.598], [-12.732, 0.686, 17.745], [-7.867, 3.438, 17.567], [-0.471, 4.862, 18.188], [-15.177, 2.072, 18.412], [-10.291, 4.84, 18.396], [-5.364, 2.041, 18.155], [-17.623, 0.698, 18.419], [-12.723, 3.461, 18.54], [-7.833, 0.665, 18.37], [-2.916, 3.455, 18.211], [-0.476, 2.097, 18.865], [-15.202, 4.846, 19.08], [-10.249, 2.065, 19.069], [-5.368, 4.81, 18.843], [-2.091, 4.831, 20.482], [-16.786, 2.094, 20.68], [-11.91, 4.846, 20.77], [-7.012, 2.019, 20.542], [-18.445, 4.875, 20.609], [-13.555, 2.076, 20.769], [-8.666, 4.8, 20.628], [-3.718, 2.086, 20.46], [-0.431, 2.075, 22.187], [-15.156, 4.866, 22.37], [-10.332, 2.07, 22.366], [-5.387, 4.821, 22.067], [-17.621, 3.471, 22.878], [-12.729, 0.699, 23.011], [-7.851, 3.424, 22.801], [-2.902, 0.685, 22.675], [-0.449, 4.842, 22.857], [-15.163, 2.091, 23.063], [-10.312, 4.835, 23.059], [-5.376, 2.054, 22.75], [-2.918, 3.453, 23.51], [-17.639, 0.702, 23.743], [-12.741, 3.47, 23.902], [-7.804, 0.658, 23.602], [-19.257, 3.455, 25.184], [-14.348, 0.705, 25.344], [-9.443, 3.453, 25.271], [-4.534, 0.68, 24.957], [-16.029, 3.506, 25.292], [-11.112, 0.689, 25.382], [-6.213, 3.431, 25.0], [-1.306, 0.654, 25.103]]}}, {"contact_face": "(011)", "contact_strains_percent": [0.7, -6.1], "area_angstrom2": 108.7, "formula": "Ge65Si65Sn48V18", "electron_barrier_eV": 0.74, "hole_barrier_eV": 0.29, "interface_energy_J_per_m2": 0.94, "k_mesh": [6, 2, 1], "largest_force_eV_per_angstrom": 0.117, "relaxation_settled": true, "thickest_mixed_layer_angstrom": 0.0, "contact_atoms": 66, "contact_atoms_over_3.6_angstrom_from_the_semiconductors": 48, "structure_from_the_learned_potential": {"lattice_angstrom": [[0.0, 5.545, 0.0], [-19.603, 0.0, 0.0], [-8.46, 2.313, 38.697]], "species": ["Sn", "Sn", "Sn", "V", "V", "V", "Sn", "V", "Sn", "Sn", "Sn", "Sn", "Sn", "Sn", "Sn", "Sn", "V", "Sn", "Sn", "Sn", "Sn", "Si", "Si", "Si", "Ge", "Ge", "Ge", "Si", "Ge", "Si", "Ge", "Ge", "Ge", "Ge", "Si", "Si", "Si", "Si", "Ge", "Ge", "Si", "Si", "Si", "Si", "Si", "Ge", "Si", "Ge", "Ge", "Ge", "Ge", "Si", "Si", "Si", "Si", "Si", "Ge", "Ge", "Ge", "Ge", "Ge", "Si", "Si", "Si", "Si", "Si", "Ge", "Ge", "Ge", "Ge", "Ge", "Si", "Si", "Si", "Si", "Si", "Ge", "Ge", "Ge", "Ge", "Ge", "Si", "Si", "Si", "Si", "Si", "Ge", "Ge", "Ge", "Ge", "Ge", "Si", "Si", "Si", "Si", "Si", "Ge", "Ge", "Ge", "Ge", "Ge", "Si", "Si", "Si", "Si", "Si", "Ge", "Ge", "Ge", "Ge", "Ge", "Si", "Si", "Si", "Si", "Si", "Ge", "Ge", "Ge", "Ge", "Ge", "Ge", "Ge", "Si", "Ge", "Ge", "Ge", "Si", "Si", "Si", "Si", "Si", "Si", "Ge", "Ge", "Ge", "Ge", "Si", "Si", "Ge", "Si", "Ge", "Si", "Ge", "Ge", "Si", "Si", "Si", "Ge", "Si", "Ge", "Sn", "Sn", "Sn", "Sn", "V", "Sn", "Sn", "Sn", "Sn", "Sn", "Sn", "Sn", "Sn", "V", "Sn", "V", "V", "V", "Sn", "Sn", "Sn", "Sn", "Sn", "Sn", "Sn", "V", "V", "V", "V", "Sn", "Sn", "Sn", "Sn", "Sn", "Sn", "Sn", "Sn", "V", "V", "V", "V", "Sn", "Sn", "Sn", "Sn"], "cartesian_positions_angstrom": [[-12.17, 4.288, -16.443], [-2.517, 4.297, -16.333], [-7.386, 3.03, -16.432], [-12.934, 1.48, -16.253], [-8.092, 0.306, -16.267], [-3.254, 1.488, -16.145], [-17.276, 3.078, -16.196], [-17.888, 0.353, -16.065], [-15.159, 5.525, -15.765], [-10.304, 1.62, -15.815], [-5.495, 0.105, -15.693], [-0.556, 1.844, -15.605], [-4.864, 2.952, -14.492], [-9.499, 4.354, -14.543], [-14.54, 2.797, -14.454], [-19.565, 4.643, -14.271], [-11.715, 3.03, -13.808], [-12.309, 0.361, -13.708], [-2.623, 0.67, -13.54], [-16.926, 0.899, -13.487], [-7.706, 1.028, -13.461], [-9.711, 2.562, -12.172], [-5.871, 2.89, -11.969], [-13.804, 2.901, -11.866], [-7.868, 4.262, -11.87], [-3.749, 4.239, -11.824], [-15.796, 4.377, -11.795], [-1.998, 2.573, -11.728], [-19.583, 3.888, -11.728], [-17.525, 2.692, -11.653], [-11.773, 4.155, -11.634], [-9.774, 1.468, -9.947], [-5.856, 1.429, -9.939], [-13.759, 1.424, -9.892], [-19.591, 5.47, -9.848], [-7.84, 5.578, -9.86], [-3.924, 5.529, -9.8], [-11.738, 0.093, -9.794], [-1.95, 1.321, -9.72], [-17.634, 1.342, -9.699], [-15.683, 5.537, -9.728], [-9.788, 2.8, -7.927], [-5.892, 2.759, -7.908], [-13.699, 2.77, -7.882], [-1.958, 2.76, -7.814], [-7.826, 4.192, -7.882], [-17.651, 2.762, -7.787], [0.001, 4.147, -7.835], [-11.75, 4.188, -7.857], [-3.935, 4.139, -7.845], [-15.667, 4.13, -7.806], [-11.745, 0.01, -5.883], [-7.844, 0.002, -5.893], [-3.936, -0.006, -5.888], [-0.006, -0.001, -5.88], [-15.666, 0.0, -5.871], [-13.704, 1.393, -5.898], [-9.791, 1.415, -5.925], [-5.888, 1.394, -5.908], [-1.969, 1.377, -5.864], [-17.638, 1.369, -5.852], [-9.802, 2.772, -3.921], [-5.881, 2.772, -3.921], [-1.96, 2.772, -3.921], [-17.643, 2.772, -3.921], [-13.722, 2.772, -3.921], [-11.762, 4.158, -3.921], [-7.841, 4.158, -3.921], [-3.921, 4.158, -3.921], [0.0, 4.158, -3.921], [-15.682, 4.158, -3.921], [-7.841, 0.0, -1.96], [-3.921, 0.0, -1.96], [0.0, 0.0, -1.96], [-15.682, 0.0, -1.96], [-11.762, 0.0, -1.96], [-9.802, 1.386, -1.96], [-5.881, 1.386, -1.96], [-1.96, 1.386, -1.96], [-17.643, 1.386, -1.96], [-13.722, 1.386, -1.96], [-5.881, 2.772, 0.0], [-1.96, 2.772, 0.0], [-17.643, 2.772, 0.0], [-13.722, 2.772, 0.0], [-9.802, 2.772, 0.0], [-7.841, 4.158, 0.0], [-3.921, 4.158, 0.0], [0.0, 4.158, 0.0], [-15.682, 4.158, 0.0], [-11.762, 4.158, 0.0], [-3.921, 0.0, 1.96], [0.0, 0.0, 1.96], [-15.682, 0.0, 1.96], [-11.762, 0.0, 1.96], [-7.841, 0.0, 1.96], [-5.881, 1.386, 1.96], [-1.96, 1.386, 1.96], [-17.643, 1.386, 1.96], [-13.722, 1.386, 1.96], [-9.802, 1.386, 1.96], [-1.96, 2.772, 3.921], [-17.643, 2.772, 3.921], [-13.722, 2.772, 3.921], [-9.802, 2.772, 3.921], [-5.881, 2.772, 3.921], [-3.921, 4.158, 3.921], [0.0, 4.158, 3.921], [-15.682, 4.158, 3.921], [-11.762, 4.158, 3.921], [-7.841, 4.158, 3.921], [-0.004, 0.017, 5.854], [-15.674, 0.006, 5.867], [-11.76, -0.006, 5.903], [-7.849, -0.022, 5.914], [-3.937, -0.008, 5.898], [-1.976, 1.385, 5.874], [-17.636, 1.386, 5.884], [-13.712, 1.394, 5.893], [-9.802, 1.384, 5.89], [-5.892, 1.38, 5.889], [-19.594, 4.158, 7.781], [-15.684, 4.164, 7.817], [-1.976, 2.794, 7.815], [-3.942, 4.162, 7.881], [-7.853, 4.123, 7.895], [-11.76, 4.172, 7.894], [-5.888, 2.742, 7.873], [-17.642, 2.775, 7.847], [-13.71, 2.783, 7.864], [-9.823, 2.745, 7.872], [-19.604, 5.573, 9.699], [-15.692, 0.05, 9.738], [-1.952, 1.381, 9.732], [-5.914, 1.301, 9.819], [-9.809, 1.354, 9.836], [-13.725, 1.4, 9.83], [-3.89, 5.516, 9.886], [-7.879, 5.471, 9.893], [-17.652, 1.451, 9.86], [-11.785, 5.502, 9.922], [-0.11, 4.222, 11.644], [-5.877, 2.744, 11.732], [-15.652, 4.342, 11.735], [-3.831, 3.989, 11.794], [-17.663, 3.022, 11.768], [-1.83, 2.538, 11.811], [-9.777, 2.614, 11.888], [-11.762, 4.011, 11.907], [-13.906, 2.683, 11.89], [-7.947, 4.329, 12.057], [-9.974, 0.375, 13.454], [-0.741, 0.56, 13.465], [-15.018, 0.774, 13.571], [-5.307, 1.013, 13.722], [-5.9, 3.867, 13.856], [-17.703, 2.251, 14.244], [-3.079, 4.085, 14.456], [-8.137, 2.54, 14.562], [-12.845, 3.885, 14.499], [-17.092, 5.053, 15.605], [-12.152, 1.216, 15.687], [-7.342, 5.274, 15.815], [-2.474, 1.348, 15.791], [-19.361, 1.004, 16.069], [-0.373, 3.825, 16.207], [-14.412, 5.405, 16.146], [-9.562, 1.036, 16.274], [-4.71, 5.403, 16.252], [-10.267, 3.86, 16.437], [-15.159, 2.597, 16.355], [-5.475, 2.596, 16.452], [-3.128, 3.902, 17.958], [-12.9, 3.878, 17.964], [-17.792, 2.526, 17.874], [-7.998, 2.561, 18.057], [-13.619, 1.085, 18.191], [-3.849, 1.112, 18.249], [-8.736, 5.346, 18.312], [-18.53, 5.326, 18.115], [-10.966, 1.147, 18.722], [-1.164, 1.118, 18.589], [-6.066, 5.302, 18.76], [-15.866, 5.288, 18.585], [-10.245, 3.919, 20.114], [-0.442, 3.907, 19.938], [-5.34, 2.545, 20.122], [-15.142, 2.518, 19.976], [-2.658, 2.545, 20.456], [-12.492, 2.57, 20.505], [-7.581, 3.887, 20.591], [-17.375, 3.863, 20.391], [-13.216, 5.321, 20.725], [-3.392, 5.302, 20.759], [-18.112, 1.101, 20.646], [-8.326, 1.142, 20.834]]}, "structure_relaxed_in_r2scan": {"lattice_angstrom": [[0.0, 5.545, 0.0], [-19.603, 0.0, 0.0], [-8.428, 2.311, 38.634]], "species": ["Sn", "Sn", "Sn", "V", "V", "V", "Sn", "V", "Sn", "Sn", "Sn", "Sn", "Sn", "Sn", "Sn", "Sn", "V", "Sn", "Sn", "Sn", "Sn", "Si", "Si", "Si", "Ge", "Ge", "Ge", "Si", "Ge", "Si", "Ge", "Ge", "Ge", "Ge", "Si", "Si", "Si", "Si", "Ge", "Ge", "Si", "Si", "Si", "Si", "Si", "Ge", "Si", "Ge", "Ge", "Ge", "Ge", "Si", "Si", "Si", "Si", "Si", "Ge", "Ge", "Ge", "Ge", "Ge", "Si", "Si", "Si", "Si", "Si", "Ge", "Ge", "Ge", "Ge", "Ge", "Si", "Si", "Si", "Si", "Si", "Ge", "Ge", "Ge", "Ge", "Ge", "Si", "Si", "Si", "Si", "Si", "Ge", "Ge", "Ge", "Ge", "Ge", "Si", "Si", "Si", "Si", "Si", "Ge", "Ge", "Ge", "Ge", "Ge", "Si", "Si", "Si", "Si", "Si", "Ge", "Ge", "Ge", "Ge", "Ge", "Si", "Si", "Si", "Si", "Si", "Ge", "Ge", "Ge", "Ge", "Ge", "Ge", "Ge", "Si", "Ge", "Ge", "Ge", "Si", "Si", "Si", "Si", "Si", "Si", "Ge", "Ge", "Ge", "Ge", "Si", "Si", "Ge", "Si", "Ge", "Si", "Ge", "Ge", "Si", "Si", "Si", "Ge", "Si", "Ge", "Sn", "Sn", "Sn", "Sn", "V", "Sn", "Sn", "Sn", "Sn", "Sn", "Sn", "Sn", "Sn", "V", "Sn", "V", "V", "V", "Sn", "Sn", "Sn", "Sn", "Sn", "Sn", "Sn", "V", "V", "V", "V", "Sn", "Sn", "Sn", "Sn", "Sn", "Sn", "Sn", "Sn", "V", "V", "V", "V", "Sn", "Sn", "Sn", "Sn"], "cartesian_positions_angstrom": [[-12.231, 4.301, -16.364], [-2.56, 4.302, -16.351], [-7.442, 3.06, -16.381], [-12.944, 1.498, -16.155], [-8.079, 0.337, -16.193], [-3.252, 1.53, -16.102], [-17.282, 3.058, -16.19], [-17.875, 0.316, -16.046], [-15.171, 5.564, -15.733], [-10.314, 1.631, -15.793], [-5.477, 0.17, -15.679], [-0.542, 1.84, -15.582], [-4.852, 3.031, -14.514], [-9.558, 4.358, -14.56], [-14.592, 2.856, -14.408], [-19.522, 4.601, -14.268], [-11.797, 3.033, -13.799], [-12.337, 0.369, -13.652], [-2.648, 0.664, -13.539], [-16.965, 0.896, -13.452], [-7.75, 0.973, -13.406], [-9.733, 2.538, -12.152], [-5.903, 2.853, -11.997], [-13.783, 2.886, -11.836], [-7.896, 4.238, -11.85], [-3.758, 4.218, -11.832], [-15.792, 4.372, -11.781], [-1.997, 2.562, -11.729], [-19.601, 3.899, -11.715], [-17.536, 2.71, -11.63], [-11.752, 4.124, -11.595], [-9.779, 1.451, -9.927], [-5.866, 1.428, -9.942], [-13.765, 1.417, -9.87], [-19.608, 5.478, -9.836], [-7.842, 5.564, -9.843], [-3.937, 5.52, -9.808], [-11.743, 0.08, -9.77], [-1.97, 1.321, -9.714], [-17.647, 1.342, -9.685], [-15.692, 5.537, -9.713], [-9.791, 2.793, -7.914], [-5.9, 2.76, -7.908], [-13.706, 2.772, -7.87], [-1.97, 2.763, -7.81], [-7.835, 4.193, -7.867], [-17.663, 2.765, -7.781], [-0.011, 4.152, -7.828], [-11.755, 4.182, -7.834], [-3.944, 4.142, -7.849], [-15.677, 4.129, -7.796], [-11.749, 0.014, -5.873], [-7.841, 0.005, -5.886], [-3.942, -0.01, -5.886], [-0.014, 0.001, -5.874], [-15.67, 0.002, -5.866], [-13.708, 1.397, -5.891], [-9.794, 1.414, -5.917], [-5.89, 1.4, -5.908], [-1.977, 1.378, -5.863], [-17.645, 1.37, -5.848], [-9.802, 2.772, -3.921], [-5.881, 2.772, -3.921], [-1.96, 2.772, -3.921], [-17.643, 2.772, -3.921], [-13.722, 2.772, -3.921], [-11.762, 4.158, -3.921], [-7.841, 4.158, -3.921], [-3.921, 4.158, -3.921], [0.0, 4.158, -3.921], [-15.682, 4.158, -3.921], [-7.841, 0.0, -1.96], [-3.921, 0.0, -1.96], [0.0, 0.0, -1.96], [-15.682, 0.0, -1.96], [-11.762, 0.0, -1.96], [-9.802, 1.386, -1.96], [-5.881, 1.386, -1.96], [-1.96, 1.386, -1.96], [-17.643, 1.386, -1.96], [-13.722, 1.386, -1.96], [-5.881, 2.772, 0.0], [-1.96, 2.772, 0.0], [-17.643, 2.772, 0.0], [-13.722, 2.772, 0.0], [-9.802, 2.772, 0.0], [-7.841, 4.158, 0.0], [-3.921, 4.158, 0.0], [0.0, 4.158, 0.0], [-15.682, 4.158, 0.0], [-11.762, 4.158, 0.0], [-3.921, 0.0, 1.96], [0.0, 0.0, 1.96], [-15.682, 0.0, 1.96], [-11.762, 0.0, 1.96], [-7.841, 0.0, 1.96], [-5.881, 1.386, 1.96], [-1.96, 1.386, 1.96], [-17.643, 1.386, 1.96], [-13.722, 1.386, 1.96], [-9.802, 1.386, 1.96], [-1.96, 2.772, 3.921], [-17.643, 2.772, 3.921], [-13.722, 2.772, 3.921], [-9.802, 2.772, 3.921], [-5.881, 2.772, 3.921], [-3.921, 4.158, 3.921], [0.0, 4.158, 3.921], [-15.682, 4.158, 3.921], [-11.762, 4.158, 3.921], [-7.841, 4.158, 3.921], [0.0, 0.021, 5.845], [-15.668, 0.013, 5.862], [-11.755, -0.003, 5.904], [-7.849, -0.017, 5.906], [-3.938, -0.003, 5.885], [-1.976, 1.387, 5.869], [-17.632, 1.389, 5.877], [-13.708, 1.401, 5.892], [-9.801, 1.39, 5.887], [-5.894, 1.381, 5.882], [-19.584, 4.166, 7.772], [-15.675, 4.175, 7.809], [-1.968, 2.804, 7.801], [-3.937, 4.17, 7.864], [-7.849, 4.14, 7.892], [-11.752, 4.182, 7.904], [-5.886, 2.761, 7.846], [-17.629, 2.784, 7.833], [-13.704, 2.791, 7.86], [-9.815, 2.756, 7.859], [-19.597, 5.591, 9.676], [-15.674, 0.058, 9.729], [-1.949, 1.398, 9.719], [-5.906, 1.323, 9.791], [-9.803, 1.371, 9.817], [-13.709, 1.409, 9.82], [-3.887, 5.534, 9.858], [-7.869, 5.491, 9.89], [-17.637, 1.458, 9.837], [-11.774, 5.513, 9.933], [-0.1, 4.225, 11.61], [-5.885, 2.784, 11.677], [-15.642, 4.34, 11.723], [-3.851, 4.043, 11.785], [-17.651, 3.025, 11.733], [-1.839, 2.568, 11.796], [-9.745, 2.642, 11.857], [-11.734, 4.041, 11.947], [-13.892, 2.68, 11.873], [-7.916, 4.352, 12.064], [-9.915, 0.441, 13.407], [-0.671, 0.594, 13.409], [-15.002, 0.763, 13.55], [-5.244, 0.992, 13.654], [-5.789, 3.861, 13.855], [-17.704, 2.266, 14.206], [-2.999, 3.971, 14.431], [-8.05, 2.52, 14.582], [-12.816, 3.816, 14.527], [-17.094, 5.042, 15.578], [-12.159, 1.143, 15.675], [-7.326, 5.242, 15.792], [-2.449, 1.238, 15.76], [-19.344, 1.027, 16.041], [-0.348, 3.826, 16.186], [-14.399, 5.346, 16.1], [-9.552, 0.988, 16.193], [-4.693, 5.33, 16.142], [-10.197, 3.814, 16.377], [-15.093, 2.57, 16.367], [-5.385, 2.541, 16.379], [-3.076, 3.894, 17.921], [-12.869, 3.887, 17.932], [-17.77, 2.51, 17.837], [-7.958, 2.507, 17.992], [-13.573, 1.123, 18.234], [-3.802, 1.139, 18.26], [-8.688, 5.272, 18.316], [-18.472, 5.285, 18.145], [-10.914, 1.084, 18.69], [-1.113, 1.063, 18.568], [-6.02, 5.298, 18.7], [-15.814, 5.314, 18.571], [-10.249, 3.874, 20.067], [-0.437, 3.877, 19.934], [-5.341, 2.57, 20.074], [-15.146, 2.556, 19.941], [-2.651, 2.481, 20.385], [-12.488, 2.515, 20.393], [-7.589, 3.903, 20.495], [-17.37, 3.913, 20.328], [-13.193, 5.297, 20.688], [-3.377, 5.27, 20.727], [-18.106, 1.133, 20.645], [-8.295, 1.134, 20.801]]}}], "notes_on_the_results": {"notes": ["the search could add or remove atoms at the chemical potentials given, as if from a reservoir, and the interface energy includes what that gained; had the two crystals been their only source, with pure elements left over, the same cells would give 0.96 J/m², or less if those elements reacted in turn"]}, "run_times": ["structure search with the learned potential PET-MAD, 4 runs (192 to 234 atoms): 868 to 1,383 s each on 16 vCPUs (AMD EPYC).", "r²SCAN relaxation in our DFT code, 2 runs (225 to 234 atoms): 610 to 781 s each on 60 vCPUs (AMD EPYC).", "r²SCAN single point in our DFT code (234 atoms): 1,036 s on 60 vCPUs (AMD EPYC).", "r²SCAN single point in our DFT code, 2 runs (196 to 225 atoms): 150 to 202 s each on 60 vCPUs (AMD EPYC).", "r²SCAN relaxation in our DFT code (196 atoms): 397 s on 16 vCPUs (AMD EPYC)."]}